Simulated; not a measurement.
{"formula": "BeCdSn2As4", "space_group": "I-4", "property": "point defect", "of": {"defect": "Al on Be's site"}, "method": {"name": "HSE06 supercell at one k-point, with the atoms held where r²SCAN+rVV10 left them after a search in PBEsol, and corrected for its size", "program": "VASP 6.6.1, with our DFT code for the band gap and the permittivities, and pydefect 0.10.1 for the correction"}, "notes": ["Only the nearest neighbours are listed, so longer bonds may be left out.", "A shallow level's depth isn't the hybrid's own, since the model takes its mass and permittivity from the study in r²SCAN.", "The remaining notes are on the crystal's structure and ground state.", "With spin–orbit coupling a gap in r²SCAN+rVV10 is usually too narrow, so it needn't be nearer the real one than the gap without."], "caution": "Some of these results are doubtful; see the notes after them.", "structure": {"cell": {"a": 5.817, "c": 11.733}, "sites": [["Be", "2a", 0, 0, 0], ["Cd", "2c", 0, 0.5, 0.25], ["Sn", "2b", 0, 0, 0.5], ["Sn", "2d", 0, 0.5, 0.75], ["As", "8g", 0.2238, 0.2248, 0.8854]], "relaxed_in": "r²SCAN+rVV10", "starting_structure": "a calculated one from the Open Quantum Materials Database"}, "values": {"host_band_gap_eV": 0.83, "stable_charges": [1, 0], "further_charges_may_be_stable": true, "transition_levels": [{"charges": "+1/0", "above_valence_band_eV": 0.83, "below_conduction_band_eV": 0.0, "kind": "shallow donor"}]}, "ground_state": {"method": "r²SCAN+rVV10", "program": "our DFT code", "energy_above_hull_meV_per_atom": 22, "magnetic_order": "none"}, "notes_on_the_results": {"notes": ["Charges from +1 to −1 were calculated, in a supercell of 48 atoms whose images lie 10.9 Å apart. There, at one mean-value k-point, away from Γ, VASP relaxed ten defect structures with PBEsol, and then, with r²SCAN+rVV10, the best at each charge that the defect held. A relaxation stops, often at its first step in the second functional, once it is predicted to gain under 4 meV more in the first or 8 meV in the second, and that gain is counted. One that runs out of steps may have up to 50 meV left. The size correction (after Kumagai and Oba) uses a static permittivity of 13.9 to 14.1 by axis, from our DFT code's perturbation theory with r²SCAN. That functional gives this crystal a direct gap of only 0.51 eV, so the permittivity is a rough one, from a coarse k-mesh that avoids the points of high symmetry.", "VASP then ran HSE06 on two of the defect's structures and on the perfect cell, with the atoms held. Those are the states that were stable in r²SCAN or might become so, and the hybrid hasn't tested any other charge. The valence-band top is the perfect cell's highest level, moved by r²SCAN's step from its k-point to the true top, and the gap of 0.8 eV is HSE06's by our DFT code. These values leave out spin–orbit coupling, which narrows the ground state's gap by 0.10 eV.", "As the Fermi level rises through the gap, the defect's charge goes from +1 to 0. (+1/0) is shallow: no deeper state of its electron was found, and a hydrogen-like model with a calculated band mass of 0.084 free-electron masses binds it by under 0.01 eV. No negative state was found to be stable in the gap.", "Counting from the valence-band top, the study from r²SCAN+rVV10's energies, in the same gap, has (+1/0) shallow, under 0.01 eV from the conduction-band bottom by a hydrogen-like model.", "At a charge of +1, it has 4 As at 2.45 Å, where Be had 4 As at 2.28 Å.", "In HSE06 some of the charge is in a band at a charge of 0, so that state is left out.", "At a charge of −1 the extra electrons spread widely from each of the search's usual starting structures that settled in PBEsol, whose conduction band lies too low. So four distorted starting structures were relaxed again at a k-point where that band lies 0.19 eV higher. None gave a settled structure with those electrons localised in the gap. A DX centre isn't ruled out.", "These further numbers aren't settled. A state at a charge of 0 isn't counted, since some of the charge is in a band. If it is counted, then by HSE06's own states, at +1 and 0, (+1/0) lies 0.49 eV inside the conduction band. The energy of so spread an electron depends on the cell. At its one k-point, the perfect crystal's lowest empty level lies 0.78 eV above the conduction-band bottom, and the electron gains up to 0.11 eV by exchange with itself.", "The remaining notes are on the crystal's structure and ground state.", "In r²SCAN+rVV10, a gap as narrow as this crystal's is often half the real one, or less."], "on_the_method": {"known_error": "Twenty donors' levels were 0.13 eV from measured ones on average, but the eight deeper than 0.1 eV were 0.3 off and the worst 1.2."}}, "run_times": {"this_property": ["Our DFT code, r²SCAN single point, 2 runs (8 atoms): 9 s (4×4×4 k-mesh) and 15 s (200 k-points) on 4 vCPUs (AMD EPYC).", "Our DFT code, r²SCAN single point with band energies, 2 runs (8 atoms, 128 k-points): 10 s (bands at 3 k-points) and 24 s (bands at 97 k-points) on 4 vCPUs (AMD EPYC).", "Our DFT code, HSE06 single point with band energies (8 atoms, 75 k-points, bands at 1 k-point): 44 s on 16 vCPUs (AMD EPYC).", "Our DFT code, r²SCAN single point with band energies (8 atoms, 5×5×5 k-mesh, bands at 4 k-points): 15 s on 4 vCPUs (AMD EPYC).", "Our DFT code, r²SCAN DFPT permittivity and Born charges with their ground state (8 atoms, 4×4×4 k-mesh): 3.2 min on 16 vCPUs (AMD EPYC).", "Our DFT code, r²SCAN DFPT Γ-point phonons with their ground state (8 atoms, 4×4×4 k-mesh): 11 min on 16 vCPUs (AMD EPYC).", "pydefect, finite-size charge corrections, 10 runs: 2 to 3 s each on 4 vCPUs (AMD EPYC), summing to 22 s.", "Its runs, timed or not, include those on the perfect crystal, and the semilocal search for the defect's structures."]}}